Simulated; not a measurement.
{"formula": "ZnIn2TeSe3", "space_group": "P1", "property": "phonon spectrum", "method": {"name": "harmonic phonons by finite displacements in r²SCAN+rVV10", "program": "The DFT code for the forces and phonopy 4.13 for the dynamical matrices, with our own scripts for the force constants, their interpolation and the sums", "known_error": "In our tests of r²SCAN on insulators without moments, the highest optical frequency at Γ, without any longitudinal shift, was typically 1.3% from the measured one (91 crystals) and the entropy at 298 K 1.2% (62), with nine in ten within about 6 and 4%, but one soft polar mode was 30% too low. Those tests had phonopy's usual interpolation, and not this one, which hasn't been tested against measurement. It's least sure for the softest sound waves, which it can make too stiff or too soft, and so for the displacements, above all in layers, chains or molecules."}, "notes": ["The force constants are from frozen waves at 8 distinct wavevectors, on a superlattice that is at least 11 Å across.", "The LO–TO splitting is from Born charges and ε∞ found by perturbation theory with r²SCAN.", "The optical frequencies at Γ are without the shift of the longitudinal modes.", "The sums over the modes are given whether or not the crystal survives to each temperature, and leave out anharmonicity and thermal expansion.", "An instability between the calculated wavevectors could be missed, as could a weak one to a uniform strain.", "The Debye temperature is that of a Debye spectrum with the same mean frequency, and can lie far from the usual one, which rests on the sound waves.", "Wavevectors q are in the reciprocal axes of the conventional cell.", "The values leave out spin–orbit coupling.", "The remaining notes are on the crystal's structure and ground state.", "The gap in r²SCAN+rVV10 is typically 20 to 30% too narrow, by our tests."], "structure": {"cell": {"a": 5.817, "b": 5.836, "c": 7.105, "alpha": 113.3, "beta": 113.18, "gamma": 90.82}, "sites": [["Zn", "1a", 0, 0, 0], ["In", "1a", 0.2588, 0.7745, 0.5139], ["In", "1a", 0.4881, 0.5154, 0.0026], ["Te", "1a", 0.8619, 0.3536, 0.2822], ["Se", "1a", 0.0892, 0.1414, 0.7466], ["Se", "1a", 0.385, 0.9214, 0.26], ["Se", "1a", 0.6464, 0.6243, 0.7455]], "relaxed_in": "r²SCAN+rVV10", "starting_structure": "a calculated one from the Open Quantum Materials Database"}, "values": {"has_imaginary_modes": false, "highest_frequency_cm-1": 231, "optical_frequencies_at_gamma_cm-1": [60, 64, 71, 76, 84, 95, 126, 158, 166, 175, 182, 187, 190, 195, 201, 205, 206, 212], "highest_longitudinal_frequency_at_gamma_cm-1": 231, "frequencies_at_zone_boundary_cm-1": {"q = (1/2, 1/2, 0)": [30, 40, 47, 49, 54, 60, 71, 82, 103, 141, 158, 162, 174, 183, 185, 192, 200, 204, 206, 211, 214], "q = (1/2, 1/2, 1/2)": [32, 41, 42, 45, 52, 66, 68, 89, 99, 142, 158, 161, 175, 180, 183, 194, 200, 203, 206, 210, 218], "q = (1/2, 0, 1/2)": [36, 48, 62, 63, 65, 71, 76, 86, 88, 129, 143, 156, 178, 181, 185, 196, 197, 207, 208, 216, 219], "q = (0, 1/2, 1/2)": [36, 48, 59, 61, 68, 71, 78, 83, 88, 131, 141, 156, 177, 181, 187, 193, 200, 207, 209, 213, 220], "q = (1/2, 0, 0)": [38, 51, 58, 60, 66, 72, 77, 81, 91, 130, 142, 158, 174, 180, 192, 194, 201, 206, 209, 211, 219], "q = (0, 1/2, 0)": [38, 51, 58, 60, 66, 72, 77, 79, 92, 130, 141, 159, 177, 179, 189, 195, 201, 207, 210, 213, 216], "q = (0, 0, 1/2)": [45, 46, 49, 51, 60, 67, 72, 78, 79, 125, 157, 163, 177, 183, 185, 197, 201, 204, 208, 212, 228]}, "dispersion_cm-1": {"(ζ, 0, 0)": {"ζ = 0": [0, 0, 0, 60, 64, 71, 76, 84, 97, 126, 159, 167, 177, 182, 187, 194, 201, 203, 206, 211, 223], "ζ = 1/8*": [14, 19, 24, 62, 65, 69, 76, 83, 96, 126, 157, 165, 176, 182, 188, 194, 200, 204, 206, 210, 223], "ζ = 1/4*": [26, 35, 44, 61, 66, 71, 74, 81, 94, 127, 153, 162, 175, 181, 191, 194, 200, 205, 208, 210, 221], "ζ = 3/8*": [35, 47, 55, 61, 65, 72, 75, 81, 92, 128, 146, 159, 174, 180, 192, 194, 200, 206, 209, 211, 219], "ζ = 1/2": [38, 51, 58, 60, 66, 72, 77, 81, 91, 130, 142, 158, 174, 180, 192, 194, 201, 206, 209, 211, 219]}, "(0, ζ, 0)": {"ζ = 0": [0, 0, 0, 60, 64, 71, 76, 84, 97, 126, 159, 167, 176, 185, 188, 190, 200, 202, 206, 211, 225], "ζ = 1/8*": [14, 19, 24, 62, 64, 70, 76, 83, 96, 126, 158, 165, 176, 183, 187, 194, 200, 203, 206, 210, 224], "ζ = 1/4*": [26, 35, 44, 61, 66, 71, 74, 80, 94, 127, 153, 162, 176, 181, 187, 198, 199, 206, 208, 210, 221], "ζ = 3/8*": [35, 47, 54, 62, 66, 72, 75, 80, 92, 128, 146, 159, 176, 180, 188, 196, 201, 207, 209, 211, 218], "ζ = 1/2": [38, 51, 58, 60, 66, 72, 77, 79, 92, 130, 141, 159, 177, 179, 189, 195, 201, 207, 210, 213, 216]}, "(0, 0, ζ)": {"ζ = 0": [0, 0, 0, 60, 64, 72, 76, 84, 100, 126, 158, 167, 175, 182, 188, 191, 195, 203, 205, 212, 230], "ζ = 1/8*": [14, 14, 22, 60, 63, 70, 75, 82, 98, 127, 159, 166, 176, 182, 188, 192, 196, 205, 205, 211, 230], "ζ = 1/4*": [27, 28, 43, 59, 61, 66, 71, 80, 92, 127, 160, 162, 176, 182, 187, 195, 198, 205, 208, 209, 229], "ζ = 3/8*": [38, 39, 55, 56, 60, 63, 69, 78, 86, 126, 158, 163, 177, 183, 186, 196, 200, 205, 208, 211, 228], "ζ = 1/2": [45, 46, 49, 51, 60, 67, 72, 78, 79, 125, 157, 163, 177, 183, 185, 197, 201, 204, 208, 212, 228]}}, "density_of_states": {"bin_width_cm-1": 20, "percent_of_modes": [0, 6, 13, 16, 7, 1, 4, 8, 7, 16, 20, 2]}, "mean_frequency_cm-1": 133, "mean_frequency_by_element_cm-1": {"Zn": 140, "In": 123, "Te": 110, "Se": 144}, "debye_temperature_of_the_mean_frequency_K": 255, "widest_gap_cm-1": 19, "branch_groups": [{"branches": 9, "range_cm-1": [0, 106], "kinetic_energy_percent": {"In": 35, "Se": 35, "Te": 17, "Zn": 13}}, {"branches": 3, "range_cm-1": [125, 168], "kinetic_energy_percent": {"Se": 49, "Te": 32, "In": 12}}, {"branches": 9, "range_cm-1": [174, 231], "kinetic_energy_percent": {"Se": 49, "In": 27, "Zn": 18}}], "zero_point_energy_meV_per_atom": 24.7, "vibrational_free_energy_meV_per_atom": {"50 K": 23, "100 K": 17, "200 K": -8, "298 K": -45, "600 K": -201, "1000 K": -469}, "vibrational_entropy_J_per_K_mol_atoms": {"50 K": 6.9, "100 K": 16.8, "200 K": 31.2, "298 K": 40.5, "600 K": 57.6, "1000 K": 70.3}, "isochoric_heat_capacity_J_per_K_mol_atoms": {"50 K": 10.3, "100 K": 18.1, "200 K": 22.8, "298 K": 23.9, "600 K": 24.7, "1000 K": 24.8}, "isochoric_specific_heat_at_298_K_J_per_g_K": 0.254, "mean_on_site_force_constant_N_per_m": {"Zn": 90, "In": 135, "Te": 115, "Se": 116}, "rms_displacement_along_one_axis_at_298_K_Å": {"Zn": 0.126, "In": 0.119, "Te": 0.114, "Se": 0.115}, "rms_displacement_along_one_axis_at_0_K_Å": {"Zn": 0.05, "In": 0.043, "Te": 0.041, "Se": 0.045}, "rms_displacement_by_axis_at_298_K_Å": {"Zn": {"a": 0.124, "b": 0.126, "c": 0.124}, "In": {"a": 0.122, "b": 0.12, "c": 0.115}, "Te": {"a": 0.115, "b": 0.11, "c": 0.116}, "Se": {"a": 0.115, "b": 0.116, "c": 0.111}}}, "ground_state": {"method": "r²SCAN+rVV10", "program": "dft", "energy_above_hull_meV_per_atom": 9, "magnetic_order": "none"}, "notes_on_the_results": {"notes": ["For the interpolation, each force constant, apart from the dipoles' part, which is summed by Ewald's method, is shared among its pair's periodic images, with weights that fall as the seventh power of their distance, and the shares are then adjusted to meet Born and Huang's conditions of rotational invariance and zero stress. That leaves the modes at the superlattice's own wavevectors as they were calculated.", "The zone's boundary is listed only where a wave doubles the cell. The softest mode there has 42% of its kinetic energy on In, 25% on Te and 25% on Se.", "The dispersion's lines are in the reciprocal axes of the conventional cell, and run from Γ up to the wave that doubles the primitive cell. A point with * is interpolated, which is least sure for the lowest branches, and can make a real mode imaginary, or an imaginary one real. At ζ = 0 the longitudinal modes have their shift for that direction."]}, "run_times": {"this_property": ["r²SCAN+rVV10 single point, 190 runs: from 9 s (7 atoms, 192 k-points) to 37 s (14 atoms, 96 k-points) on 16 vCPUs (AMD EPYC), summing to 74 min.", "r²SCAN DFPT permittivity and Born charges with their ground state (7 atoms, 150 k-points, 648-point k-mesh for the density and further k-points of its own for the field's response): 4.0 min on 16 vCPUs (AMD EPYC).", "phonopy, phonon spectrum and thermal properties from given force constants (7 atoms): 3 s on 4 vCPUs (AMD EPYC).", "phonopy, phonon spectrum and thermal properties from given force constants (7 atoms): 13 s on 1 vCPU (Intel Xeon).", "phonopy, phonon density of states from given force constants (7 atoms): 5 s on 1 vCPU (Intel Xeon).", "phonopy, phonon dispersion from given force constants (7 atoms): 1 s on 1 vCPU (Intel Xeon).", "Together these used 21 vCPU-hours."]}}